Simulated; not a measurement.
{"property": "adsorption energy", "adsorbate": "HNEtMe", "adsorbate_name": "ethylmethylamine", "adsorbate_formula": "C3H9N", "surface": "bare Ru(0001)", "series": ["Adsorption of the secondary amines on bare Ru(0001), changing the alkyl groups", "Adsorption of HNEtMe on the close-packed faces of bare metals, changing the metal", "Adsorption of HNEtMe on the metals, nitrides and oxides that meet in selective deposition, changing the surface", "Adsorption of HNEtMe on Ru(0001), changing how the surface is ended"], "definition": "The energy of the slab with one adsorbate, less those of the relaxed clean slab and the free adsorbate, so that a negative one means binding. It has no zero-point, thermal or spin–orbit term.", "method": "Plane-wave PAW DFT, with a dipole correction and Gaussian smearing of 0.2 eV, extrapolated to none. r²SCAN+rVV10 relaxed the slabs at a cutoff of 570 eV with a shifted 2×2 mesh, and their energies are single points with a shifted 3×3 mesh. rev-vdW-DF2 and vdW-DF2 each relaxed the lowest structure and its references again, with no search of its own (so a looser form may be lower in it) and with the slab scaled to its own lattice, at 510 eV (570 for vdW-DF2). The free adsorbate is in a box, at Γ with 0.01 eV of smearing, relaxed from a conformer that the learned potential OrbMol chose. The DFT code's cutoffs are the middle of a smooth edge, and its single points have its search for lower electronic states. The slab's runs have no spin.", "slab": "The slab was cut from the bulk crystal, with 4 atomic layers. The lowest 2 are held at the bulk's places. Its cell has 64 Ru, and one adsorbate on one side, which is 0.99 per nm².", "search": "The learned potential PET-MAD with D3 and another learned potential proposed poses from 240 starts and 48 further moves. DFT took a few steps in 6 trials, and went on to relax 5. The search was for the whole molecule, and didn't look for its reactions, whose products may lie much lower. Starts were put in contact, so a barrier may lie between the gas and a structure here.", "known_errors": "Against 16 measured energies of NH₃ and small organic molecules on Cu, Ag, Au and Pt, r²SCAN+rVV10 failed our check. It missed them by 0.22 eV on average (31% of their mean), always binding too strongly, and changes between like cases by 0.22 eV (42%). The other methods' errors in the energies were 11% in rev-vdW-DF2, 34% in vdW-DF2 and 55% in RPBE (4 cases). Against the RPA on its own structures, on Cu, Ru, Mo and TiN, r²SCAN+rVV10 bound molecules more strongly by 0.42 eV on average (44%, in 38 cases), and atoms and radicals by 0.45 eV (12%, in 17). rev-vdW-DF2 did so by 21% and 13%. In 70 random cases, two searches that were at least as thorough as this one differed by over 0.05 eV in five (by up to 1.2 eV, or about 50%), and in a sixth only one of them found a minimum with the molecule whole. So a lower structure is missed in a few per cent or more. In 25 cases, 1.3 to 2 times the area moved the energy by 0.02 eV on average (1%), and 0.19 at most. On ten metallic faces two more held layers moved CO's and O's energies by 0.06 eV on average (2%), and by 0.13 at most.", "adsorption_energy_eV": {"r²SCAN+rVV10": -1.63, "rev-vdW-DF2": -1.42, "vdW-DF2": -1.03}, "agreement": "The 3 functionals agree on the sign. They span 0.60 eV, or 37% of r²SCAN+rVV10's value.", "log10_of_the_desorption_rate_per_s": {"about": "Only an estimate, which takes the binding energy for the barrier. Its prefactor of 1e16 per second is assumed, and could be off by two or three powers of ten. Each 0.1 eV of error in the energy is about another, and r²SCAN+rVV10 mostly binds too strongly, so the true rate is probably higher, and may lie outside the range. A reaction may come first.", "150 °C": {"r²SCAN+rVV10": -3, "range_over_the_functionals": [-3, 4]}, "300 °C": {"r²SCAN+rVV10": 2, "range_over_the_functionals": [2, 7]}}, "in_r²SCAN+rVV10": {"geometry": {"about": "A bond here is a distance within 0.4 Å of the sum of two covalent radii, or 0.3 Å with H.", "binding": "Its N is bonded to 1 Ru of the surface.", "bonds_to_the_surface": {"adsorbate N (which had bonds to 2 C and 1 H) to surface Ru": {"ang": [2.24], "bond_index_ICOBI": [0.34]}}, "height_of_its_lowest_N_over_the_outermost_Ru_ang": 2.3, "its_most_changed_bonds_free_and_adsorbed_ang": {"C–N": [[1.455, 1.486], [1.452, 1.474]], "C–H": [[1.093, 1.105], [1.106, 1.099], [1.103, 1.097], [1.09, 1.094]]}, "angles_free_and_adsorbed_deg": {"at its bonded N": [[108.9, 109.5, 112.6], [106.4, 107.3, 111.7]]}, "largest_move_in_the_slab_but_for_H_ang": {"Ru": 0.07}, "shortest_distance_to_its_periodic_images_ang": 6.63}, "parts_of_the_energy_eV": {"straining_the_slab": 0.06, "straining_the_adsorbate": 0.11, "joining_the_two_in_those_shapes": -1.8}, "rVV10's_term_within_the_whole_eV": -0.5, "bader_charges_e": {"net_on_the_adsorbate's_atoms": 0.09, "at_its_closest_bonds_before_and_after": {"adsorbate N (which had bonds to 2 C and 1 H)": [-1.03, -1.03], "surface Ru": [-0.06, 0.11]}}, "dipole_of_the_free_adsorbate_debye": 0.9, "work_function_clean_and_covered_eV": [5.15, 3.92], "d_band_centre_of_the_clean_site_from_the_fermi_level_eV": {"Ru": -1.59}, "other_relaxed_structures": [{"binding": "Its N is bonded to 1 Ru of the surface.", "closest_bonds": ["adsorbate N (which had bonds to 2 C and 1 H) to surface Ru, 2.23 Å"], "energy_from_the_same_zero_eV": -1.6}, {"binding": "2 of its H are each bonded to 1 Ru of the surface.", "closest_bonds": ["adsorbate H (which had bonds to 1 C) to surface Ru, 2.00 Å", "adsorbate H (which had bonds to 1 C) to surface Ru, 2.04 Å"], "energy_from_the_same_zero_eV": -0.96}], "structure": {"about": "In Å, from the slab's nearest atom, with z along the outward normal.", "cell_ang": [[10.788, 0.0, 0.0], [-5.394, 9.343, 0.0], [0.0, 0.0, 27.0]], "adsorbate": ["C -0.93 2.04 3.12", "C 0.34 1.23 2.95", "N 0.13 -0.05 2.23", "C -0.85 -0.91 2.92", "H -0.69 3.05 3.45", "H -1.61 1.59 3.84", "H -1.49 2.13 2.18", "H 1.08 1.80 2.37", "H 0.78 1.02 3.93", "H 1.03 -0.54 2.26", "H -1.86 -0.53 2.75", "H -0.79 -1.92 2.51", "H -0.65 -0.94 4.00"], "nearest_atoms_of_the_slab": ["Ru 0.00 0.00 0.00", "Ru -1.36 2.35 -0.07", "Ru 1.38 2.35 -0.08", "Ru -1.35 -2.36 -0.08", "Ru 2.73 -0.01 -0.08", "Ru 1.37 -2.36 -0.08", "Ru -2.72 -0.01 -0.08", "Ru -4.04 2.33 -0.08", "Ru -2.69 4.68 -0.07", "Ru 0.01 4.67 -0.07", "Ru 0.01 -4.67 -0.07", "Ru 4.05 2.33 -0.07"]}}, "as_the_other_functionals_relaxed_it": {"rev-vdW-DF2": {"lattice_longer_by_percent": 0.5, "bond_from_its_N_to_Ru_ang": 2.25}, "vdW-DF2": {"lattice_longer_by_percent": 3.6, "bond_from_its_N_to_Ru_ang": 2.38}}, "orbital_levels_from_the_vacuum_eV": {"about": "An empty level within 1.2 eV of the vacuum is left out.", "r²SCAN+rVV10": {"free_adsorbate": {"highest_filled": -5.27}}}, "runs_below": "They are those on the slab with its adsorbate, and any that ran out of memory. The references' had like inputs, and are left out with their warnings. The first steps were stopped after six on purpose, which the DFT code can call a failure.", "run_times": ["relaxations with a learned potential, and not DFT (77 atoms): 21 s on one shared H100.", "search for poses with the learned potential PET-MAD-S 1.6.0 and D3 (77 atoms): 648 s on 16 vCPUs (Intel Xeon).", "r²SCAN+rVV10 first steps from several poses in the DFT code, 2 runs (77 atoms): 361 to 755 s each on 8 vCPUs (AMD EPYC).", "r²SCAN+rVV10 relaxation, 5 runs (77 atoms): 66 to 331 s each on 8 vCPUs (AMD EPYC).", "r²SCAN+rVV10 single point, 4 runs (77 atoms): 296 to 681 s each on 8 vCPUs (AMD EPYC, Intel Xeon).", "rev-vdW-DF2 relaxation (77 atoms): 326 s on 8 vCPUs (AMD EPYC).", "rev-vdW-DF2 single point (77 atoms): 84 s on 8 vCPUs (AMD EPYC).", "vdW-DF2 relaxation (77 atoms): 273 s on 8 vCPUs (AMD EPYC).", "vdW-DF2 single point (77 atoms): 91 s on 8 vCPUs (AMD EPYC)."]}